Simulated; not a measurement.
{"fragment": "CO", "formula": "CO", "face": "Ir(100)", "about": "Part of a network of reactions for the thermal atomic layer deposition of Ir on itself. The slab was cut from the crystal at rev-vdW-DF2's lattice (a = 3.859 Å), and is 7.7 Å thick, with its lowest 60% of atoms held. In rev-vdW-DF2 its surface energy is 22% above that of the lowest face that was tried, (111). In rev-vdW-DF2's tests of this slab with Cl, CO and an adatom, a finer k-mesh than the energies' moved an energy of adsorption by up to 0.009 eV (0.5%), a wider cell (where the site was the same) by 0.02 eV (0.9%), and more held layers by 0.06 eV (3.3%), where the percentages are of those energies' mean size. This face is as it was cut. A real clean Ir(100) takes on a denser, nearly hexagonal top layer, which many adsorbates undo, and which wasn't calculated.", "method": "Plane-wave PAW DFT. rev-vdW-DF2 made the structures and vibrations, from starts that learned potentials proposed, and r²SCAN+rVV10, optB88-vdW and RPBE are single points on those structures. optB88-vdW is close kin to rev-vdW-DF2, so their agreement shows little, and RPBE has no dispersion, so it binds large fragments too weakly. A star marks what is adsorbed. Each fragment is alone in its cell on a clean face, where a film that grows is crowded and rough. Energies are electronic, with no zero-point energy unless they say so. The slab is Ir80, with its lowest 48 atoms held, in a cell of 1.19 nm² by 25 Å, with a dipole correction. Its k-mesh is 2×2 shifted for structures and 3×3 shifted for energies, which are extrapolated from a Gaussian smearing of 0.2 eV. Each energy had a search for lower electronic states. rev-vdW-DF2's also tested for a magnet, and the other methods have spin only where it found one. Free molecules and solids were relaxed in rev-vdW-DF2 too, in cells and meshes of their own, and each method has one cutoff for them and the slab. Atoms count as bonded within 1.22 times the sum of their covalent radii plus 0.1 Å, and hollows of different stacking aren't told apart. Wavenumbers are with the slab held still, so by the reduced mass the stretch of a bond to one of its atoms is too low, by up to about half where that atom is much the lighter.", "search": "The learned potential PET-MAD relaxed 40 starts, which were made by docking it at random sites. It then tried 16 changes to the lowest. Another learned potential relaxed 48 more starts. DFT relaxed 2 of the proposed structures.", "known_errors": ["Against 9 binding energies of H, O and small molecules on Ru, Rh and Ir, derived from measurements, the mean absolute error was 0.33 eV (29% of the mean size) in rev-vdW-DF2, 0.49 (43%) in r²SCAN+rVV10, 0.33 (29%) in optB88-vdW and 0.29 (25%) in RPBE. In rev-vdW-DF2, all of them were too strong. RPBE's error is mostly that of NH₃ and two alkanes, which it binds too weakly or not at all. In rev-vdW-DF2, 7 differences between them of over 0.2 eV (0.61 on average) were 25% off, and 100% had the right sign. So rev-vdW-DF2 missed our pass mark (0.2 eV and 25%, with differences under 50% off and 85% right in sign). Trends between faces are barely tested. No measured case had a halogen, a precursor or a large ligand, or was on Mo or a compound.", "A random 75 early fragments were searched again, about three times as hard and from another seed. In rev-vdW-DF2 that found a state over 0.1 eV lower (3% of a mean formation energy) in 6 of them, by at most 0.8 eV. The larger ones among them had had about 50 to 65 starts on PET-MAD, where later ones have 112."], "adsorption_energy_eV": {"reaction": "CO(g) → CO*", "rev-vdW-DF2": -2.24, "r²SCAN+rVV10": -2.48, "optB88-vdW": -2.2, "RPBE": -1.87, "range": "0.61 eV, 28% of their mean size (0.28 eV without RPBE)", "signs": "agree"}, "formation_energy_eV": {"reaction": "CH4(g) + H2O(g) → CO* + 3 H2(g)", "rev-vdW-DF2": 0.51, "r²SCAN+rVV10": 0.59, "optB88-vdW": 0.43, "RPBE": 0.84, "range": "0.41 eV, 69% of their mean size (0.16 eV without RPBE)", "signs": "agree"}, "desorption": {"about": "Whole, by detailed balance with an ideal gas, assuming that every collision sticks with no barrier, on 15 sites a nm². It may react sooner. The adsorbate's atoms vibrate harmonically on a rigid slab, with imaginary modes and those under 50 cm⁻¹ raised to that, which understates the entropy of what is loosely bound.", "°C": [200, 300, 400], "rev-vdW-DF2_zero_point_change_on_adsorbing_eV": 0.08, "free_energy_of_adsorption_at_10_Pa_eV": {"rev-vdW-DF2": [-1.1, -0.87, -0.65], "r²SCAN+rVV10": [-1.33, -1.11, -0.88], "optB88-vdW": [-1.06, -0.83, -0.61], "RPBE": [-0.73, -0.5, -0.28]}, "log10_rate_constant_per_s": {"rev-vdW-DF2": [-7.5, -3.5, -0.7], "r²SCAN+rVV10": [-10.0, -5.6, -2.5], "optB88-vdW": [-7.1, -3.2, -0.4], "RPBE": [-3.6, -0.3, 2.0], "range": [6.4, 5.3, 4.5], "range_without_RPBE": [2.9, 2.4, 2.1]}}, "in_rev-vdW-DF2": {"bonded": "C to 1 Ir", "bonds_to_the_slab_Å": {"C1–Ir(s)": [1.86]}, "own_bonds_Å": {"C1–O2": 1.16}, "bader_charge_e": -0.13, "bader_charges_e": {"C1": 0.95, "O2": -1.08}, "work_function_eV": {"clean": 5.81, "with_it": 5.89}, "d_band_centre_of_the_bonded_atoms_when_clean_eV": -2.02, "largest_move_of_a_slab_atom_Å": 0.16, "wavenumbers_cm-1": "41 42 395 395 481 2000", "poses_and_their_eV_above_it_on_the_structures_mesh": [["C to 1 Ir", 0.0], ["C to 2 Ir", 0.14]], "structure_Å": "C1 0.00 0.00 2.02; O2 -0.01 0.00 3.17; Ir(s) 0.01 -0.01 0.16"}, "run_times": ["a search for a fragment's poses with the learned potential PET-MAD (82 atoms): 206 s on 16 vCPUs (AMD EPYC).", "relaxations with a learned potential, and not DFT (82 atoms): 7 s on one shared H100.", "rev-vdW-DF2 relaxation of a slab, 3 runs (80 to 82 atoms): 58 to 116 s each on 16 vCPUs (AMD EPYC, Intel Xeon).", "rev-vdW-DF2 single point on a slab, with a search for lower electronic states, 3 runs (80 to 82 atoms): 29 to 1,169 s each on 16 vCPUs (AMD EPYC, Intel Xeon).", "r²SCAN+rVV10 single point on a slab, with a search for lower electronic states, 2 runs (80 to 82 atoms): 193 to 226 s each on 16 vCPUs (AMD EPYC).", "optB88-vdW single point on a slab, with a search for lower electronic states, 2 runs (80 to 82 atoms): 49 to 97 s each on 16 vCPUs (AMD EPYC, Intel Xeon).", "RPBE single point on a slab, with a search for lower electronic states, 2 runs (80 to 82 atoms): 56 to 117 s each on 16 vCPUs (AMD EPYC, Intel Xeon).", "rev-vdW-DF2 force constants of an adsorbate by finite differences in the DFT code (82 atoms): 281 s on 16 vCPUs (AMD EPYC)."]}